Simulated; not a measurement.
{"formula": "BaRh2Zn3", "space_group": "P6/mmm", "property": "electric field gradients and quadrupole couplings", "method": {"name": "r²SCAN", "program": "dft", "known_error": "In our tests on 74 crystals, 83 quadrupole couplings of various elements lay typically 10% from the measured ones, and within 25% four times in five, though small ones can be far off."}, "notes": ["The gradients are for atoms at rest. Vzz is the tensor's principal value of largest size. A coupling is the size of eQVzz/h, for the isotope's tabulated quadrupole moment Q (Stone, IAEA, INDC(NDS)-0833, 2021)."], "caution": "Some of these results are doubtful; see the notes after them.", "structure": {"cell": {"a": 5.842, "c": 3.83}, "sites": [["Ba", "1a", 0, 0, 0], ["Rh", "2c", "1/3", "2/3", 0], ["Zn", "3g", 0.5, 0, 0.5]], "relaxed_in": "r²SCAN", "starting_structure": "a calculated one from the Open Quantum Materials Database"}, "values": {"sites": {"Ba": {"Vzz_1e21_V_per_m2": 30.1, "asymmetry": 0.0, "isotope": "137Ba", "quadrupole_coupling_size_MHz": 172, "highest_NQR_line_MHz": 85.9}, "Rh": {"Vzz_1e21_V_per_m2": 1.1, "asymmetry": 0.0}, "Zn": {"Vzz_1e21_V_per_m2": 7.89, "asymmetry": 0.06, "Vzz_axis": "at right angles to c", "isotope": "67Zn", "quadrupole_coupling_size_MHz": 23.3, "highest_NQR_line_MHz": 6.97}}}, "ground_state": {"method": "r²SCAN", "program": "dft", "energy_above_hull_meV_per_atom": 40, "magnetic_order": "none"}, "notes_on_the_results": {"notes": ["Among the atoms of Zn, Vzz lies along 3 different directions.", "At Ba and Rh, a coarser mesh of k-points may change the gradient by up to a quarter, or by 0.04 × 10²¹ V/m² where it is small.", "The remaining notes are on the crystal's structure and ground state.", "The crystal lies 40 meV per atom above another structure of this formula, one from OQMD in space group Cmcm."]}, "run_times": {"this_property": ["r²SCAN single point with electric field gradients, 2 runs (6 atoms): 15 s (2,057 k-points) and 44 s (4,116 k-points) on 4 vCPUs."]}}